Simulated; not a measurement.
{"formula": "Ba2V2O7", "space_group": "P-1", "property": "band gap under pressure", "method": {"name": "r²SCAN, from cells of slightly less and more volume with the shape and atoms relaxed, at 0 K", "program": "dft", "known_error": "In our tests of r²SCAN on nine mostly stiff crystals without moments, the gap's dE/d ln V was on average 1.0 eV from the measured one and its dE/dP 7 meV per GPa, though a soft crystal's error per GPa can be many times that."}, "notes": ["The remaining notes are on the crystal's structure and ground state.", "In our tests on thirteen oxides of pentavalent V, the gap in r²SCAN was from 13% narrower than the measured one to 30% wider, and more often wider."], "caution": "Some of these results are doubtful; see the notes after them.", "structure": {"cell": {"a": 7.337, "b": 7.343, "c": 13.572, "alpha": 80.78, "beta": 87.63, "gamma": 89.58}, "sites": [["Ba", "2i", 0.0863, 0.3308, 0.1576], ["Ba", "2i", 0.229, 0.741, 0.345], ["Ba", "2i", 0.3303, 0.2845, 0.8582], ["Ba", "2i", 0.3604, 0.8704, 0.6416], ["V", "2i", 0.1575, 0.8092, 0.0842], ["V", "2i", 0.172, 0.1962, 0.4134], ["V", "2i", 0.23, 0.4011, 0.6036], ["V", "2i", 0.433, 0.8026, 0.8942], ["O", "2i", 0.0049, 0.3233, 0.9541], ["O", "2i", 0.0078, 0.1196, 0.3478], ["O", "2i", 0.0563, 0.9517, 0.1535], ["O", "2i", 0.0911, 0.2853, 0.5249], ["O", "2i", 0.0935, 0.4419, 0.701], ["O", "2i", 0.2912, 0.6626, 0.1586], ["O", "2i", 0.2951, 0.3526, 0.3358], ["O", "2i", 0.2977, 0.9228, 0.9782], ["O", "2i", 0.2992, 0.6676, 0.8361], ["O", "2i", 0.3147, 0.0165, 0.4473], ["O", "2i", 0.3127, 0.598, 0.5393], ["O", "2i", 0.3975, 0.2603, 0.6536], ["O", "2i", 0.3973, 0.3173, 0.0477], ["O", "2i", 0.4803, 0.0331, 0.1957]], "relaxed_in": "r²SCAN", "starting_structure": "a calculated one from the Materials Project"}, "values": {"gap_slope_with_pressure_meV_per_GPa": 12.1, "gap_slope_with_log_volume_eV": -0.54, "least_direct_gap_slope_with_log_volume_eV": -0.19, "hydrostatic_bulk_modulus_GPa": 44.6}, "ground_state": {"method": "r²SCAN", "program": "dft", "energy_above_hull_meV_per_atom": 0, "band_gap_eV": 3.92, "magnetic_order": "none"}, "notes_on_the_results": {"notes": ["With 2% less and more volume (steps of 0.02 in ln V), and the shape and atoms relaxed, the pressure changes by +0.94 and −0.85 GPa, which is a bulk modulus of 44.6 GPa. Each 1% of volume changes a by 0.39%, b by 0.42% and c by 0.15%, and the angles too.", "The r²SCAN gap changes by +10 meV when squeezed and by −12 meV when stretched, so dE/d ln V is −0.54 eV and dE/dP is 12.1 meV per GPa.", "The least direct gap changes by +4 meV when squeezed and by −3 meV when stretched, so its dE/d ln V is −0.19 eV and its dE/dP is 4.3 meV per GPa.", "A slope of under 1 eV in the volume is within the method's error, so even its sign is unsure.", "The remaining notes are on the crystal's structure and ground state.", "Learned potentials relaxed some other structures of this formula and put them higher, and DFT didn't calculate them, so one may still be lower."]}, "run_times": {"this_property": ["r²SCAN relaxation in a fixed cell, 9 runs (44 atoms, 60 k-points): from 2.2 min (5 steps) to 11 min (7 steps) on 16 vCPUs, summing to 53 min.", "r²SCAN single point with band energies, 3 runs (44 atoms, bands at 38 k-points): from 25 s (16 k-points) to 28 s (18 k-points) on 16 vCPUs (AMD EPYC), summing to 78 s.", "Together these used 15 vCPU-hours."]}}